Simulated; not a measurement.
{"formula": "K2Ni(CO3)2·4H2O", "space_group": "P2_1/c", "property": "band gap", "method": {"name": "HSE06, without phonons or spin–orbit coupling", "program": "dft", "known_error": "In our tests on 44 magnetic insulators of 3d metals, HSE06 missed the measured gap, mostly an edge of absorption, by 0.7 eV on average, and was usually too wide."}, "notes": ["The least direct gap is taken within one spin.", "Excitations within a partly filled d shell can absorb light far below this gap.", "Coordinates of k are in the reciprocal axes of the conventional cell.", "The remaining notes are on the crystal's structure and ground state.", "r²SCAN+U+rVV10 can choose the wrong magnetic order, or give one to a crystal that really has none."], "caution": "The crystal's structure or ground state is in some doubt; see the notes after the results.", "structure": {"cell": {"a": 6.586, "b": 6.122, "c": 12.02, "beta": 112.05}, "sites": [["K", "4e", 0.2329, 0.1367, 0.3156], ["Ni", "2a", 0, 0, 0], ["H", "4e", 0.1917, 0.654, 0.3602], ["H", "4e", 0.2032, 0.696, 0.9736], ["H", "4e", 0.3074, 0.1873, 0.5703], ["H", "4e", 0.429, 0.0905, 0.108], ["C", "4e", 0.2563, 0.6442, 0.1723], ["O", "4e", 0.101, 0.7224, 0.4012], ["O", "4e", 0.1212, 0.6948, 0.6493], ["O", "4e", 0.301, 0.1568, 0.0454], ["O", "4e", 0.3179, 0.5499, 0.2751], ["O", "4e", 0.3298, 0.5757, 0.0927]], "relaxed_in": "r²SCAN+U+rVV10 (U = 2.4 eV on Ni)", "starting_structure": "a measured one from the Crystallography Open Database"}, "values": {"band_gap_eV": 5.82, "gap_type": "between opposite spins", "valence_top_at": "zone-boundary point k = (0, 0.5, 0.5)", "conduction_bottom_at": "zone-boundary point k = (0.5, 0, 0)", "least_direct_gap_eV": 6.24, "least_direct_gap_at": "zone-boundary point k = (0.5, 0, 0)", "sizes_of_the_largest_moments_within_atomic_spheres_μB": {"Ni": 1.74}}, "ground_state": {"method": "r²SCAN+U+rVV10", "program": "dft", "energy_above_hull_meV_per_atom": 0, "band_gap_eV": 4.43, "magnetic_order": "ferromagnetic", "kind_of_order_is_decided_in_this_method": false}, "notes_on_the_results": {"notes": ["The valence top is in the majority spin, and the conduction bottom in the other.", "The remaining notes are on the crystal's structure and ground state.", "The magnetic order is undecided, since the lowest states are too close to rank with confidence."]}, "run_times": {"this_property": ["HSE06 single point with band energies (46 atoms, 12 k-points, bands at 10 k-points, spin-polarised): 94 s on 16 vCPUs (AMD EPYC)."]}}